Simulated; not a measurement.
{"property": "binding of a point defect to a dislocation", "host": "AlN", "host_structure": "wurtzite", "dislocation": "threading screw (c-type) dislocation", "burgers_vector": "[0001], 4.98 Å long", "line": "[0001]", "form": "a bonding from a further search", "defect": "Co in place of Al", "series": ["Substitutes for Al, and its vacancy, at the threading screw (c-type) dislocation in AlN, by defect", "Co in place of Al at the dislocations of AlN, by dislocation"], "definition": "The defect's energy in the perfect crystal less that at its best place found at the core, each over the same cell without it, so that a positive value means attraction. The defect is defined by the atoms added and removed, and may take any shape. The main value has the Fermi level at the middle of each method's own gap, and on each side the charge that HSE06 makes stable there, among those found. The cores' own bands keep their filling.", "cell": "A periodic cell of 672 atoms, 10.0 Å long along the line, has two straight dislocations of opposite sign. Each lies 19 Å from the nearest other, and the cell was strained to cancel its mean stress, except along the line. One dislocation takes the defect.", "method": "Plane-wave PAW DFT in our DFT code, at 0 K, with no vibrations or spin–orbit coupling. Every run has a cutoff of 330 eV (the middle of its fade, and below the program's default for many elements) and Gaussian smearing of 0.01 eV. r²SCAN relaxed the structures, at its own lattice. The values in HSE06 and a dielectric-dependent r²SCAN hybrid (23.6% exact exchange, which is 1/ε∞ in r²SCAN) are single points on those. Each supercell's energy follows our DFT code's search for lower electronic states, magnetic ones included. The reference is a perfect supercell of 672 atoms with the same length along the line. Forces are under 0.02 eV/Å, at the k-point (¼, ¼, ¼). Charged cells have Kumagai and Oba's correction, with r²SCAN's static permittivity (a mean of 8.2), and the two cells are aligned by the potential at the atoms farthest from the cores. A charge counts only where our own test finds its carriers bound to the defect, and not spread through the cell or along a core. A carrier that only a hybrid's own relaxation would trap is missed.", "search": "At the core the learned potential PET-OMat made 62 relaxations, from unlike sites and from random leaps. At each charge of the main search another learned potential relaxed 42 starts. DFT relaxed 17 structures: the lowest of those and some sites picked for their strain or bonding, and at other charges its own lowest and some with a bond opened. The perfect crystal was searched likewise, with 5 in DFT. At the charge −1 at the core, HSE06 was also run on a structure of higher spin (3 N at 1.84–1.88 Å, 0.8 Å from the core's middle), which in r²SCAN has 3 μB and lies 0.16 eV above the best. Each hybrid that ran at that charge takes the lower of the two, which in the dielectric-dependent r²SCAN hybrid is that structure.", "known_errors": "This kind of calculation missed its small check against measurements. In Si, r²SCAN binds neutral O 44% and neutral B 90% more strongly than measured, and neutral Au 53% more weakly, though measurements average over sites. A weaker check of sites, mostly against images of nitride alloys, passed with 9 of 10: in eight cases in GaN, AlN and diamond (four from one experiment) r²SCAN puts the solute on the observed side of the core, as its size alone would, and in GaN it picks the dislocation that gathers more Al, but not the one that gathers more Mg. Binding energies in other hosts, and the charge levels, are unchecked. In 15 repeats, a cell with 1.8 times the atoms changed r²SCAN's binding by 0.025 eV (3%) on average, and by up to 0.08 eV (20%) for a charged dopant in GaAs. In 5, a longer line changed it by 0.016 eV (1%) on average. In 29 random cases, two searches from different seeds, one twice as wide and neither with exchanges of atoms, gave main values within 0.05 eV in 25. For a vacancy and an interstitial in SiC they differed by 0.6 and 0.7 eV (19 and 66%). In 6 cases the energy at some charge differed by over 0.1 eV, so the other charges and the levels are less sure. On 67 bindings in 14 semiconductors, r²SCAN in VASP differed by 0.024 eV (2%) on average, and at most by 0.18 eV (43%), for Cu in InP. That leaves out five in which VASP ended in another spin state, and those in which it gave no value. In 58 tests of r²SCAN, PBEsol and RPBE on small cells, these settings gave forces within 0.5% of those at 600 eV with the default cores.", "doubts": ["Some of these results are doubtful; see the notes after them."], "charge": {"at_the_core": -1, "in_the_perfect_crystal": -1}, "binding_energy_eV": {"r²SCAN": 2.09, "HSE06": 1.48, "dielectric-dependent r²SCAN hybrid": 1.19}, "agreement": "All find attraction. They span 0.90 eV, or 57% of their mean size.", "by_charge": {"+2": {"r²SCAN at the core": "4 N at 1.71–2.01 Å, 4.0 μB, but not stable while the clean core is neutral, so the core itself may hold these carriers", "r²SCAN in the perfect crystal": "4 N at 1.80–1.82 Å, 0.0 μB, and metastable, as freeing carriers to a band gains 0.09 eV"}, "+1": {"r²SCAN at the core": "4 N at 1.71–2.01 Å, 3.0 μB", "r²SCAN in the perfect crystal": "4 N at 1.90 Å, 5.0 μB", "binding_eV": {"r²SCAN": 3.1, "HSE06": 2.99}}, "0": {"r²SCAN at the core": "4 N at 1.87–1.92 Å, 2.0 μB", "r²SCAN in the perfect crystal": "4 N at 1.93–1.97 Å, 4.0 μB", "binding_eV": {"r²SCAN": 2.47, "HSE06": 2.05}}, "−1": {"r²SCAN at the core": "4 N + 1 Al at 1.90–2.37 Å, 1.0 μB", "r²SCAN in the perfect crystal": "4 N at 2.01–2.02 Å, 3.0 μB", "binding_eV": {"r²SCAN": 2.09, "HSE06": 1.48}}, "−2": {"r²SCAN at the core": "3 N + 1 Al at 1.86–2.31 Å, 2.0 μB", "r²SCAN in the perfect crystal": "4 N at 2.04–2.12 Å, 2.0 μB", "binding_eV": {"r²SCAN": 3.65, "HSE06": 3.36}}}, "charge_levels": {"about": "Transitions between the charges that count, in eV above the perfect crystal's valence edge, so with no shallow, hydrogen-like ones. HSE06 has only the charges that r²SCAN makes stable, or nearly so, in or near its gap, at the core or in the crystal. The core's are given only within the window in which the clean core stays neutral, as judged by the clean array's bands and by opening or forming a bond to trap two carriers, with like trials of one. Here it's narrowed by a deeper trap, which separate runs found by relaxing a guest's charged form without the guest.", "r²SCAN": {"crystal's_gap": 4.91, "in_the_perfect_crystal": {"+1/0": 0.55, "0/−1": 1.86, "−1/−2": 4.73}, "window": [1.14, 3.24], "at_the_core": {"+1/0": 1.18, "0/−1": 2.25, "−1/−2": 3.16}, "binding_eV_with_the_Fermi_level_at_the_window's_ends": [2.51, 2.16]}, "HSE06": {"crystal's_gap": 5.59, "in_the_perfect_crystal": {"+1/0": 0.56, "0/−1": 2.11, "−1/−2": 5.55}, "window": [1.78, 3.77], "at_the_core": {"0/−1": 2.68, "−1/−2": 3.67}, "binding_eV_with_the_Fermi_level_at_the_window's_ends": [2.05, 1.58]}}, "by_place": {"about": "r²SCAN's binding at each unlike place that it relaxed, with the charge 0 there and in the perfect crystal.", "columns": ["x from the core's middle (Å)", "y", "the clean site's volume (% over the crystal's)", "nearest atoms", "binding (eV)"], "rows": [[-0.1, -1.4, 3.8, "4 N at 1.87–1.92 Å, with 2 μB, for 4 in the crystal", 2.47], [0.5, -0.7, 11.7, "3 N at 1.75–1.81 Å, with 2 μB, for 4 in the crystal", 2.16], [1.2, -1.6, 18.8, "4 N at 1.98–2.31 Å", 1.17], [-1.9, 2.1, -10.1, "4 N at 1.88–1.92 Å, with 2 μB, for 4 in the crystal", 1.12], [9.3, 9.9, 0.1, "4 N at 1.93–1.97 Å", 0.03, "between the dislocations"]]}, "structures_in_r²SCAN": {"about": "Of the main states. Atoms are given in Å from the guest, with z along the line, and at the core y normal to {1-100}. The crystal's nearest neighbours are 1.89 Å apart. A Löwdin charge depends on its basis, and suits only a comparison of the two places.", "clean_core": {"period_ang": 9.96, "in_9.96_ang_of_line": {"rings_of_3_4_5_or_7_atoms": {"4": 4}, "atoms_without_their_four_usual_neighbours": {"Al bonded to 3 N": 4, "N bonded to 3 Al": 4}}, "shortest_and_longest_bonds_ang": {"Al–N": [1.75, 2.12]}, "least_and_greatest_bond_angle_deg": [82, 162]}, "at_the_core": {"ang_from_the_core's_middle": 1.5, "clean_site's_Voronoi_volume_percent_over_the_crystal's": 3.8, "clean_site's_neighbours": {"N": 4}, "electron's_potential_energy_at_the_clean_site_over_the_far_atoms'_eV": -0.12, "nearest_atoms": "4 N + 1 Al at 1.90–2.37 Å", "ang_off_its_site": 0.09, "host_atoms_that_moved_over_0.3_bonds": 0, "Lowdin_charge_e": 0.96, "moment_added_to_the_cell_muB": 1.0, "guest's_Hirshfeld_moment_muB": 0.95, "charge_correction_eV": 0.06, "atoms": ["Co 0.00 0.00 0.00", "N 0.04 0.30 1.88", "N 1.86 -0.40 0.36", "N 0.14 0.09 -1.94", "N -1.79 -0.58 -0.59", "Al 1.80 -0.51 -1.46", "Al -0.38 1.99 1.33", "Al -1.59 -2.24 0.14", "Al 1.59 -2.15 0.83", "Al -1.57 -0.43 2.32", "Al -1.59 -0.48 -2.41", "N 0.09 -3.04 -0.14", "Al -3.14 0.58 -0.52", "N -1.54 -2.26 2.00"]}, "in_the_perfect_crystal": {"nearest_atoms": "4 N at 2.01–2.02 Å", "ang_off_its_site": 0.0, "host_atoms_that_moved_over_0.3_bonds": 0, "Lowdin_charge_e": 1.23, "moment_added_to_the_cell_muB": 3.0, "guest's_Hirshfeld_moment_muB": 2.48, "charge_correction_eV": 0.06, "atoms": ["Co 0.00 0.00 0.00", "N 1.65 -0.95 -0.64", "N 0.00 1.91 -0.64", "N -1.65 -0.95 -0.64", "N 0.00 0.00 2.02", "Al -1.55 -0.89 2.48", "Al 1.55 -0.89 2.48", "Al 0.00 1.79 2.48", "Al -1.55 -0.90 -2.49", "Al 0.00 1.79 -2.49", "Al 1.55 -0.90 -2.49", "N 0.00 0.00 -3.10", "Al -3.10 -0.01 -0.01", "Al -1.55 2.69 -0.01", "Al -1.56 -2.69 -0.01", "Al 1.56 -2.68 -0.01", "Al 3.10 -0.01 -0.01", "Al 1.55 2.69 -0.01"]}}, "notes_on_the_results": {"doubts": ["The main value in the dielectric-dependent r²SCAN hybrid is for another structure at the core, which was relaxed with 3 μB, while r²SCAN's has 1."]}, "run_times": ["r²SCAN relaxation of the host alone in the dipole's cell, with a search for lower electronic states, in our DFT code (672 atoms): 553 s on 16 vCPUs (AMD EPYC).", "a search of a defect's sites and shapes, with the learned potential PET-OMat, 2 runs (672 atoms): 113 to 160 s each on 16 vCPUs (Intel Xeon).", "r²SCAN relaxation of the defect in the dipole's cell, with a search for lower electronic states, in our DFT code, 17 runs (672 atoms): 50 to 148 s each on one H100.", "relaxations with a learned potential, and not DFT, 10 runs (672 atoms): 7 to 25 s each on one shared H100.", "r²SCAN relaxation of the host after the guest has left, in the dipole's cell, with a search for lower electronic states, in our DFT code, 7 runs (672 atoms): 22 to 25 s each on one H100.", "HSE06 single point of the defect in the dipole's cell, with a search for lower electronic states, in our DFT code, 6 runs (672 atoms): 102 to 204 s each on one H100.", "HSE06 single point of the host alone in the dipole's cell, with a search for lower electronic states, in our DFT code (672 atoms): 37 s on one H200.", "r²SCAN relaxation of carriers that the clean core traps, in the dipole's cell, with a search for lower electronic states, in our DFT code, 11 runs (672 atoms): 645 to 8,561 s each on 16 vCPUs (AMD EPYC, Intel Xeon).", "r²SCAN relaxation of the host after the guest has left, in the dipole's cell, with a search for lower electronic states, in our DFT code, 3 runs (672 atoms): 529 to 1,340 s each on 16 vCPUs (AMD EPYC, Intel Xeon).", "HSE06 single point of carriers that the clean core traps, in the dipole's cell, with a search for lower electronic states, in our DFT code, 4 runs (672 atoms): 1,423 to 1,816 s each on 32 vCPUs (AMD EPYC 9755, Intel Xeon).", "dielectric-dependent r²SCAN hybrid single point of the defect in the dipole's cell, with a search for lower electronic states, in our DFT code, 2 runs (672 atoms): 219 to 296 s each on one H100.", "dielectric-dependent r²SCAN hybrid single point of the host alone in the dipole's cell, with a search for lower electronic states, in our DFT code (672 atoms): 53 s on one H200.", "r²SCAN relaxation of the host alone in the perfect supercell, with a search for lower electronic states, in our DFT code (672 atoms): 371 s on 16 vCPUs (AMD EPYC).", "r²SCAN relaxation of the defect in the perfect supercell, with a search for lower electronic states, in our DFT code, 5 runs (672 atoms): 39 to 204 s each on one H100.", "HSE06 single point of the defect in the perfect supercell, with a search for lower electronic states, in our DFT code, 5 runs (672 atoms): 88 to 433 s each on one H100.", "HSE06 single point of the host alone in the perfect supercell, with a search for lower electronic states, in our DFT code (672 atoms): 45 s on one H200.", "dielectric-dependent r²SCAN hybrid single point of the defect in the perfect supercell, with a search for lower electronic states, in our DFT code (672 atoms): 80 s on one H100.", "dielectric-dependent r²SCAN hybrid single point of the host alone in the perfect supercell, with a search for lower electronic states, in our DFT code (672 atoms): 54 s on one H200."]}